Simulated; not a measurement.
{"formula": "HfFe6Ge6", "space_group": "P6/mmm", "property": "phonon-limited electrical resistivity", "method": {"name": "An attempt at harmonic phonons and their coupling to each spin's electrons by linear response in PBEsol, without spin–orbit coupling, and then at the Boltzmann equation with the spins held as they came out, whose result our own script scales to the converged plasma energies", "program": "dft"}, "notes": ["Magnons and disorder of the spins are left out. They add to the resistivity and mix the two spins' currents, the more so the nearer the ordering temperature is, which isn't calculated here.", "These numbers are for spins that are held in order, which can itself make directions differ. If the real crystal orders only below 300 K, or not at all, then at 300 K its current isn't polarised, and any disordered moments may scatter more than the phonons do.", "It's in PBEsol since we don't run r²SCAN's linear response on magnets.", "The remaining notes are on the crystal's structure and ground state.", "r²SCAN can give a metal moments that are too large, or that the real one lacks, and can choose the wrong order."], "caution": "Some of these results are doubtful; see the notes after them.", "structure": {"cell": {"a": 5.058, "c": 8.106}, "sites": [["Hf", "1a", 0, 0, 0], ["Fe", "6i", 0.5, 0, 0.2499], ["Ge", "2c", "1/3", "2/3", 0], ["Ge", "2d", "1/3", "2/3", 0.5], ["Ge", "2e", 0, 0, 0.3379]], "relaxed_in": "r²SCAN", "starting_structure": "a measured one from the Crystallography Open Database"}, "values": {"resistivity_300K_microohm_cm": null}, "ground_state": {"method": "r²SCAN", "program": "dft", "energy_above_hull_meV_per_atom": 0, "magnetic_order": "antiferromagnetic"}, "notes_on_the_results": {"notes": ["No value is given. PBEsol loses or turns 41% of its moments, so the response would be of another state than the ground state's. Either state may be the real one.", "The run's numbers follow all the same. They may be far off.", "The DFT code relaxed the crystal again in PBEsol, starting from the ground state's magnetic order, where its volume is 6.0% smaller. The moments within its atoms' spheres are 41% below the ground state's. Linear response gave its harmonic phonons and their coupling to each spin's electrons, on a mesh that stands for a supercell 15 Å wide.", "With the spins held as they came out, the Boltzmann equation gives a perfect crystal 156 μΩ cm from phonons at 300 K, as the inverse of its mean conductivity. It is 169 in the plane of a and b, and 135 along c. The mean free path, weighted by the current, is 1.77 nm. That is so short that a real crystal's resistivity would begin to saturate.", "Carriers, in PBEsol: those of each spin have a plasma energy of 1.57 eV and 0.37 states per eV per atom, with λ = 0.75 and λ_tr = 0.78. λ_tr counts each collision by how much it turns the current.", "The two spins conduct alike along every direction, so the current isn't polarised.", "By Drude's formula, the resistivity is scaled from the plasma energies on the Fermi surface's mesh to the converged ones. On half as many points along each axis of that mesh, it differs by up to 9%. For a spin that carries much of the current, the density of states on the mesh for the Fermi surface is 3% above the converged one, so λ is probably about as much too high. The phonons' own mesh wasn't refined. At q = (0.5, 0, 0) and q = (0.5, 0, 0.5) in the reciprocal axes of the cell that is given, where a distortion would double the primitive cell, the phonons are merely interpolated, so an instability there could be missed."], "on_the_method": {"known_error": "It leaves out magnons and disorder of the spins, and in our tests it gave 0.24 to 0.79 times the measured resistivities of seven magnets that are ordered at 300 K, and Fe's current a polarisation of 21%, against 77% measured in a film (arXiv:2412.20531). Those runs had passed the checks that this one failed."}}, "run_times": {"this_property": ["PBEsol single point, 2 runs (13 atoms, spin-polarised): 15 s (75 k-points) and 42 s (700 k-points) on 4 vCPUs (AMD EPYC).", "PBEsol relaxation (13 atoms, 320 k-points, spin-polarised, 7 steps): 16 s on 16 vCPUs (AMD EPYC).", "PBEsol DFPT electron–phonon coupling with its ground state and Boltzmann resistivity (13 atoms, 144 k-points, 18-point q-mesh, 3,888-point fine k- and q-mesh, spin-polarised): 2.1 h on 60 vCPUs (Intel Xeon).", "Together these used 127 vCPU-hours."]}}